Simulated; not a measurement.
{"formula": "YAgOS", "space_group": "Pcca", "property": "effective masses", "method": {"name": "r²SCAN without spin–orbit coupling or phonons, as the bare bands' conductivity masses, averaged over each edge's carriers at 300 K", "program": "The DFT code and BoltzTraP2 26.3.1", "known_error": "In our tests against HSE06 with spin–orbit coupling, r²SCAN's mean masses were 8% off for the electrons of 12 semiconductors and 13% off for the holes of nine, which were mostly too light."}, "notes": ["A carrier's mass is the harmonic mean over directions.", "The distance to the next band is the least at one k-point, among the states within 0.1 eV of the edge.", "Coordinates of k are in the reciprocal axes of the conventional cell.", "The remaining notes are on the crystal's structure and ground state.", "r²SCAN puts Cu's and Ag's filled d levels too high, so such a compound's gap is typically 0.6 to 1.1 eV too narrow, and can close."], "values": {"electron_mass_mₑ": 1.5, "electron_masses_by_direction_mₑ": {"along b": 1.2, "along c": 1.4, "along a": 2.1}, "electron_density_of_states_mass_mₑ": 1.5, "effective_density_of_conduction_states_at_300_K_per_cm3": 4.8e+19, "conduction_bottom_at": "Γ", "distance_to_the_next_conduction_band_eV": 0.0, "hole_mass_mₑ": 1.2, "hole_masses_by_direction_mₑ": {"along a": 0.8, "along c": 1.3, "along b": 2.3}, "hole_density_of_states_mass_mₑ": 1.3, "effective_density_of_valence_states_at_300_K_per_cm3": 3.8e+19, "valence_top_at": "zone-boundary point k = (0, 0.5, 0)", "distance_to_the_next_valence_band_eV": 0.01}, "structure": {"cell": {"a": 5.407, "b": 9.302, "c": 5.518}, "sites": [["Ag", "4d", 0.25, 0, 0.1329], ["Y", "4c", 0, 0.3796, 0.25], ["O", "4e", 0.25, 0.5, 0.001], ["S", "4c", 0, 0.787, 0.25]], "relaxed_in": "r²SCAN", "starting_structure": "a calculated one from the Open Quantum Materials Database"}, "ground_state": {"method": "r²SCAN", "program": "dft", "energy_above_hull_meV_per_atom": 52, "magnetic_order": "none"}, "run_times": {"this_property": ["r²SCAN single point with band energies, 6 runs (16 atoms, 36 k-points): from 11 s (bands at 50 k-points) to 22 s (bands at 320 k-points) on 16 vCPUs (AMD EPYC), summing to 88 s.", "BoltzTraP2, band interpolation and Boltzmann transport (16 atoms, 8 bands, 642 irreducible k-points): 18 s on 4 vCPUs (AMD EPYC).", "Together these used 25 vCPU-minutes."]}}